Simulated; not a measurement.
{"formula": "AlAs", "crystal": "AlAs", "space_group": "F-43m", "property": "how much a point defect lowers the lattice thermal conductivity", "of": {"defect": "C on Al's site", "site": "4a (0, 0, 0)", "charge": 0, "unpaired_electrons": 1, "guest's_distance_from_that_site_in_r²SCAN_Å": 0.01, "masses_amu": {"C": 12.0, "Al": 27.0}, "1e20_per_cm3_as_percent_of_the_atoms": 0.23}, "series": ["Defects on Al's site in AlAs, at a charge of 0, as scatterers of heat", "C on Al's site in AlAs, at each charge, as a scatterer of heat", "C on Al's site in different crystals, at a charge of 0, as a scatterer of heat"], "method": {"programs": "VASP 6.6.1 for the forces, phono3py 4.13 for three-phonon scattering and the Boltzmann equation, FourPhonon 1.3 for four-phonon scattering, and our own scripts for the sum over the three lowest branches, isotope scattering (by Tamura's formula), relaxations, force constants and T-matrix", "steps": ["The defect's spin and starting structure were taken from a separate search of ours in VASP, among several structures. By that search's energies in r²SCAN, set against HSE06's band edges, this is its stable charge for Fermi levels from 1.25 to 1.7 eV above the valence-band top, in a gap of 2.09 eV.", "It was relaxed in r²SCAN in supercells of 64 and 216 sites, and from r²SCAN's structure in HSE06 and in PBEsol in 64, each at that method's own lattice constants, with its spin held. Since one k-point can distort a defect in the small supercell, r²SCAN relaxed it there with 4 symmetric ones, and the force that one alone then leaves was taken out of the other two methods' relaxations. Its distances and stretching constants are given for the large supercell in r²SCAN, and for the small one in the other two. ", "In each of those, force constants were calculated for the guest and its first neighbours, and for any far-moved or spin-bearing atoms and their neighbours, by moves of ±0.02 Å, with symmetry used for equivalent atoms. In r²SCAN's small supercell that was done for the nearest 17 atoms, out to about the second neighbours, and every method takes the outer ones' part from there. HSE06 and PBEsol take the change from the small supercell to the large one from r²SCAN. Further out, to about 11 Å, the change in the force constants comes from the defect's strain and the pure crystal's third-order constants.", "Each phonon's rate of scattering is the T-matrix's, which holds to all orders for one defect in an endless crystal (after Mingo and others, 2010). It's averaged over the defect's orientations, multiplied by the concentration, and added to the phonon's other rates. A rate that is given for a frequency is a weighted mean over the phonons within about 12% of it, each scaled to it as the fourth power (or within about 20% and as the square, for the pure crystal's). So near a sharp resonance it can be far from the rate at that very frequency. Mass and bonds interfere, so their separate parts don't add up to the whole. A resonance here is a frequency at which one scattering channel's phase shift rises through an odd multiple of π/2, where that channel scatters as strongly as it can. It may be sharp or very broad, and is counted only if the shift goes on by at least 0.1π before it falls back. The shifts are found with the crystal's spectrum smoothed over about 0.2% of its highest frequency, so a resonance that needs a sharper feature of that spectrum, such as a flat band's edge, isn't counted. In 200 tests on coarser grids of frequencies and wavevectors, 96% gave the same result within 3%. In the others the lowest resonance moved by up to 60%, or was found on only one grid.", "The pure crystal was relaxed in each method, at 0 K and with no thermal expansion. HSE06's was relaxed in r²SCAN with the hybrid's change in the forces and stress added, as found in a supercell of 64 atoms.", "Its harmonic force constants come from moving each atom by ±0.02 Å, in r²SCAN in a supercell of 216 atoms. HSE06's and PBEsol's are those, plus the method's own difference from r²SCAN in 64 atoms. Each supercell has one k-point, away from Γ, and a cutoff of 420 eV. The dipoles' long-range part has VASP's Born charges in PBEsol, and the electronic permittivity in r²SCAN from our DFT code. It's multiplied by 0.99 in HSE06 and 0.89 in PBEsol, as fitted to their distant force constants.", "Its third- and fourth-order constants were fitted to the forces in small, randomly shaken supercells, in r²SCAN and in PBEsol. HSE06 has no fit of its own. It takes r²SCAN's, with the third order multiplied by 1.01, the ratio of the two methods' cubic forces in one shaken supercell.", "The conductivity is the lattice's alone, with three-phonon, four-phonon and natural isotope scattering, and is a mean over directions unless one is named. Relaxation times were summed over a mesh of 29,791 wavevectors, except in the three lowest branches, which our own script summed over 6,000 distinct ones that crowd towards Γ. There the three- and four-phonon rates are interpolated, with the three-phonon ones near Γ calculated on meshes two and four times as fine. For longer waves than were calculated, both are taken to fall as the square of the frequency. What the full solution of the Boltzmann equation adds to the relaxation times' result was taken from a mesh of 9,261 wavevectors, and the tunnelling between branches was added."], "known_error": "This method missed our pass mark against measurements at 300 K. For 11 impurities that give few free carriers, r²SCAN's added thermal resistivity is typically off by a factor of 1.6, either way, where the mark was 1.5. The worst three are off by 2.5 to 3, and the conductivity itself typically by 22%. Of 21 pairs of their samples that differ clearly, 15 are in the right order. A twelfth impurity gave no result. The change in the force constants is cut off beyond the nearest atoms, in every method alike. Against r²SCAN's own forces for a frozen sound wave, on ten dopants, that put the bonds' part of the scattering off by about 10% in the middle of the acoustic band, and by a typical factor of 1.5 (2.7 at worst) at the lowest frequencies tested, either way. Against published calculations of 12 defects, r²SCAN's added resistivity is within 40% for nine. For three shallow dopants it's about two to four times smaller than theirs, which we haven't explained."}, "results": {"r²SCAN": {"mean_conductivity_at_300_K_W_per_m_K": {"pure": 99.9, "1e17 per cm³": 99.8, "1e18 per cm³": 98.7, "1e19 per cm³": 89.1, "1e20 per cm³": 52.3, "1e21 per cm³": 18.7}, "defects_per_cm3_that_lower_it_by": {"a tenth": 9e+18, "half": 1.1e+20}, "with_1e20_defects_per_cm3": {"fall_at_300_K_percent": 48, "added_thermal_resistivity_at_300_K_m_K_per_kW": 9.1, "conductivity_at_300_K_with_part_of_the_scattering_W_per_m_K": {"the change of mass alone": 91.0, "the change of the bonds alone": 53.1}, "other_conductivities_W_per_m_K": {"at 200 K": {"pure": 173, "with_defects": 72.6}, "at 400 K": {"pure": 68.4, "with_defects": 41.3}, "at 600 K": {"pure": 39.9, "with_defects": 28.6}, "with boundaries that limit free paths to 20 nm, at 300 K": {"pure": 9.52, "with_defects": 7.79}, "with boundaries that limit free paths to 100 nm, at 300 K": {"pure": 27.6, "with_defects": 18.4}, "with boundaries that limit free paths to 1000 nm, at 300 K": {"pure": 68.7, "with_defects": 36.1}}, "below_which_half_of_the_heat_is_carried_by_relaxation_times_at_300_K": {"frequency_THz": {"pure": 2.5}, "free_path_nm": {"pure": 350}}, "mean_scattering_rates_of_phonons_at_300_K_per_ns": {"0.5 THz": {"by_their_mass_alone": 0.00062, "in_the_pure_crystal": 1.0}, "1 THz": {"in_the_pure_crystal": 3.3}, "1.5 THz": {"by_their_mass_alone": 0.062, "in_the_pure_crystal": 4.8}, "2 THz": {"by_their_mass_alone": 0.26, "in_the_pure_crystal": 7.1}, "3 THz": {"by_their_mass_alone": 2.6, "in_the_pure_crystal": 18}, "4 THz": {"by_their_mass_alone": 3.7, "in_the_pure_crystal": 54}}}, "lowest_resonance": "none up to 4.5 THz, below which over 90% of the pure crystal's heat is carried", "the_guest's_neighbours": [{"to": "3 As", "distance_Å": 2.17, "stretching_constant_eV_per_Å2": 2.3}, {"to": "1 As", "distance_Å": 2.17, "stretching_constant_eV_per_Å2": 2.3}], "Al's_neighbours_in_the_pure_crystal": [{"to": "4 As", "distance_Å": 2.46, "stretching_constant_eV_per_Å2": 5.8}], "principal_stiffnesses_against_moving_that_atom_alone_eV_per_Å2": {"C": [8.0, 8.0, 8.0], "Al in the pure crystal": [10.1, 10.1, 10.1]}}, "HSE06": {"mean_conductivity_at_300_K_W_per_m_K": {"pure": 99.6, "1e17 per cm³": 99.5, "1e18 per cm³": 98.4, "1e19 per cm³": 89.5, "1e20 per cm³": 54.4, "1e21 per cm³": 20.2}, "defects_per_cm3_that_lower_it_by": {"a tenth": 9.8e+18, "half": 1.3e+20}, "with_1e20_defects_per_cm3": {"fall_at_300_K_percent": 45, "added_thermal_resistivity_at_300_K_m_K_per_kW": 8.3, "conductivity_at_300_K_with_part_of_the_scattering_W_per_m_K": {"the change of mass alone": 90.9, "the change of the bonds alone": 55.5}, "other_conductivities_W_per_m_K": {"at 200 K": {"pure": 173, "with_defects": 76.5}, "at 400 K": {"pure": 68.3, "with_defects": 42.6}, "at 600 K": {"pure": 40.2, "with_defects": 29.4}, "with boundaries that limit free paths to 20 nm, at 300 K": {"pure": 9.58, "with_defects": 7.76}, "with boundaries that limit free paths to 100 nm, at 300 K": {"pure": 27.6, "with_defects": 18.2}, "with boundaries that limit free paths to 1000 nm, at 300 K": {"pure": 68.2, "with_defects": 37.0}}, "below_which_half_of_the_heat_is_carried_by_relaxation_times_at_300_K": {"frequency_THz": {"pure": 2.5}, "free_path_nm": {"pure": 360}}, "mean_scattering_rates_of_phonons_at_300_K_per_ns": {"0.5 THz": {"by_their_mass_alone": 0.00062, "in_the_pure_crystal": 1.1}, "1 THz": {"in_the_pure_crystal": 3.3}, "1.5 THz": {"by_their_mass_alone": 0.063, "in_the_pure_crystal": 4.5}, "2 THz": {"by_their_mass_alone": 0.27, "in_the_pure_crystal": 7.2}, "3 THz": {"by_their_mass_alone": 2.8, "in_the_pure_crystal": 19}, "4 THz": {"by_their_mass_alone": 3.9, "in_the_pure_crystal": 46}}}, "lowest_resonance": "none up to 4.5 THz, below which over 90% of the pure crystal's heat is carried", "the_guest's_neighbours": [{"to": "4 As", "distance_Å": 2.15, "stretching_constant_eV_per_Å2": 3.0}], "Al's_neighbours_in_the_pure_crystal": [{"to": "4 As", "distance_Å": 2.46, "stretching_constant_eV_per_Å2": 5.9}], "principal_stiffnesses_against_moving_that_atom_alone_eV_per_Å2": {"C": [9.3, 9.3, 9.3], "Al in the pure crystal": [10.2, 10.2, 10.2]}}, "PBEsol": {"mean_conductivity_at_300_K_W_per_m_K": {"pure": 70.6, "1e17 per cm³": 70.6, "1e18 per cm³": 70.1, "1e19 per cm³": 66.0, "1e20 per cm³": 46.0, "1e21 per cm³": 19.6}, "defects_per_cm3_that_lower_it_by": {"a tenth": 1.6e+19, "half": 2.3e+20}, "with_1e20_defects_per_cm3": {"fall_at_300_K_percent": 35, "added_thermal_resistivity_at_300_K_m_K_per_kW": 7.6, "conductivity_at_300_K_with_part_of_the_scattering_W_per_m_K": {"the change of mass alone": 66.8, "the change of the bonds alone": 46.9}, "other_conductivities_W_per_m_K": {"at 200 K": {"pure": 122, "with_defects": 67.4}, "at 400 K": {"pure": 48.3, "with_defects": 34.8}, "at 600 K": {"pure": 28.2, "with_defects": 22.9}, "with boundaries that limit free paths to 20 nm, at 300 K": {"pure": 8.2, "with_defects": 6.67}, "with boundaries that limit free paths to 100 nm, at 300 K": {"pure": 21.5, "with_defects": 14.9}, "with boundaries that limit free paths to 1000 nm, at 300 K": {"pure": 47.8, "with_defects": 30.0}}, "below_which_half_of_the_heat_is_carried_by_relaxation_times_at_300_K": {"frequency_THz": {"pure": 2.1}, "free_path_nm": {"pure": 310}}, "mean_scattering_rates_of_phonons_at_300_K_per_ns": {"0.5 THz": {"by_their_mass_alone": 0.00079}, "1 THz": {"by_their_mass_alone": 0.014, "in_the_pure_crystal": 3.4}, "1.5 THz": {"by_their_mass_alone": 0.088, "in_the_pure_crystal": 5.1}, "2 THz": {"by_their_mass_alone": 0.47, "in_the_pure_crystal": 14}, "3 THz": {"by_their_mass_alone": 3.9}, "4 THz": {"by_their_mass_alone": 4.8, "in_the_pure_crystal": 43}}}, "lowest_resonance": "none up to 4.4 THz, below which over 90% of the pure crystal's heat is carried", "the_guest's_neighbours": [{"to": "4 As", "distance_Å": 2.14, "stretching_constant_eV_per_Å2": 3.3}], "Al's_neighbours_in_the_pure_crystal": [{"to": "4 As", "distance_Å": 2.46, "stretching_constant_eV_per_Å2": 5.8}], "principal_stiffnesses_against_moving_that_atom_alone_eV_per_Å2": {"C": [9.0, 9.0, 9.0], "Al in the pure crystal": [9.6, 9.6, 9.6]}}}, "structure": {"host": {"cell_in_Å": {"r²SCAN": {"a": 5.677}, "HSE06": {"a": 5.676}, "PBEsol": {"a": 5.682}}, "sites_in_r²SCAN": [["Al", "4a", 0.0, 0.0, 0.0], ["As", "4c", 0.25, 0.25, 0.25]], "starting_structure": "a measured one from the Crystallography Open Database"}, "the_guest's_place_in_r²SCAN_as_fractions_of_the_cell": [0.999, 0.999, 0.001], "nearby_atoms_in_r²SCAN_in_Å_from_the_guest_with_x_along_a_and_y_in_the_plane_of_a_and_b": [["C", 0.0, 0.0, 0.0], ["As", -1.25, -1.25, 1.25], ["As", 1.25, 1.25, 1.26], ["As", -1.26, 1.25, -1.25], ["As", 1.25, -1.26, -1.25], ["Al", -2.77, -2.77, -0.03], ["Al", 0.03, -2.77, 2.77], ["Al", -2.77, 0.03, 2.77], ["Al", 2.78, 2.78, -0.02], ["Al", -2.77, -0.01, -2.78], ["Al", 0.02, 2.78, -2.78], ["Al", 2.78, -0.01, 2.77], ["Al", 2.78, -2.77, 0.01], ["Al", -0.01, -2.77, -2.78], ["Al", 2.78, 0.02, -2.78], ["Al", -2.77, 2.78, 0.01], ["Al", -0.01, 2.78, 2.77]]}, "notes": {"on all the methods": ["These values are for this defect alone, spread at random, with no clusters or precipitates. The higher concentrations may be far more than the crystal can dissolve.", "Scattering by the defect's spin, or by its hopping between equivalent distortions, is left out.", "Spin–orbit coupling is left out.", "In r²SCAN, the added resistivity at 1e20 per cm³ changes by 0.77% without the finest mesh of wavevectors, by relaxation times, and by 16% if the second neighbours' own force constants come from the strain alone. So the change in the bonds reaches far, and some of it probably lies beyond the atoms that were moved.", "In the small supercell, one k-point leaves a force of up to 0.19 eV/Å in r²SCAN on the structure that was relaxed with several. So the defect feels its periodic images strongly there, and the other methods' differences from r²SCAN are less sure.", "The pure crystal's own force constants and scattering rates were calculated once beforehand, in 100 core-hours, which the runs below leave out."]}, "run_times": ["r²SCAN relaxation in VASP, 2 runs (64 to 216 atoms): 791 to 1,502 s each on 32 vCPUs (AMD EPYC).", "r²SCAN relaxation in VASP (64 atoms): 108 s on 16 vCPUs (AMD EPYC).", "r²SCAN force constants in VASP (64 atoms): 922 s on 16 vCPUs (Intel Xeon).", "the change in the force constants, and the supercell's stability, 4 runs: 1 to 2 s each on 4 vCPUs (AMD EPYC, Intel Xeon).", "r²SCAN force constants in VASP, 2 runs (216 atoms): 2,177 to 3,334 s each on 32 vCPUs (AMD EPYC, Intel Xeon).", "the T-matrix, and the Boltzmann equation in phono3py, 3 runs: 288 to 318 s each on 16 vCPUs (Intel Xeon).", "the scattering's phase shifts, for any resonances, 3 runs: 77 to 104 s each on 16 vCPUs (AMD EPYC, Intel Xeon).", "HSE06 relaxation in VASP (64 atoms): 754 s on 16 vCPUs (AMD EPYC).", "HSE06 single point, with the orbitals' phases, in VASP (64 atoms): 335 s on 16 vCPUs (Intel Xeon).", "HSE06 force constants in VASP, 2 runs (64 atoms): 1,266 to 1,403 s each on 16 vCPUs (AMD EPYC).", "PBEsol relaxation in VASP (64 atoms): 194 s on 16 vCPUs (AMD EPYC).", "PBEsol force constants in VASP (64 atoms): 453 s on 16 vCPUs (Intel Xeon)."]}